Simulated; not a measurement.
{"material": "amorphous B₆₅N₃₅ at 2.547 g/cm³", "family": "covalent amorphous films", "design": {"base": "B", "second": "N", "second_percent": 35, "third": null, "third_percent": 0, "fourth": null, "fourth_percent": 0, "packing": 79}, "nominal_atomic_percent": {"B": 65.0, "N": 35.0}, "method": "One cell of this glass, which learned potentials quenched from the melt and DFT then relaxed. One cell's values scatter about the glass's. Springs hindered gas molecules from forming while it was hot, and where there is Si they also hinder any O from bonding to C or H. The density is an input. So fast a quench leaves far more dangling bonds than a real film has, and the composition may really crystallise or unmix. VASP then calculated the cells in r²SCAN+rVV10 at one k-point, without spin. A cell counts as relaxed if no force is over 0.15 eV/Å. A learned potential proposes how the ions follow a strain or a field, and directions in which it slides are pinned. That can leave one cell's modulus a fifth too high. The moduli are Voigt's averages, an upper bound. Neighbours are counted within 0.4 Å of the sum of their covalent radii but not across four-membered rings, and their means are over the atoms other than hydrogen. The mean bond length averages each kind of bond's median, and leaves out bonds to hydrogen. The formation energy is from the elements' crystals and molecules, whose runs had their own cutoff and k-meshes, with no correction. The electrons' responses are plain r²SCAN's. The spectrum is of independent electrons on a finer mesh, with the empty bands raised by HSE06's shift. The index is at 633 nm, from ε∞ in a finite field, with that spectrum's dispersion. A defect's absorption can pull a cell's index below √ε∞.", "check_against_measurements": {"summary": "Against measurements on deposited films, at their measured densities, this method's mean error, and its root-mean-square error in a change, were: Young's modulus 15% high and 31% (9 cases, and 4 with no value); index 31% high and 76% (10 cases, and 7 with no value); dielectric constant κ 4% low and 23% (13 cases, and 1 with no value). Over amorphous materials of all sorts, they were 1% high and 2% for 50 bond lengths, and 1% high and 13% for 53 coordination numbers. The index did no better than predicting no change. No formation energy or thermal conductivity was compared.", "properties": {"Young's modulus": {"bar": "missed, with an error in a change of 31%, against a bar of 22% and 143% for predicting no change", "least_change_taken_as_resolved": "37%"}, "dielectric constant κ": {"bar": "missed, with an error in a change of 23%, against a bar of 15% and 40% for predicting no change", "least_change_taken_as_resolved": "27%"}, "mean bond length": {"bar": "missed, with an error in a change of 2.7% among films, against a bar of 2% and 22% for predicting no change", "least_change_taken_as_resolved": "4%"}, "mean coordination number": {"bar": "missed, with an error in a change of 13% (15% among films), against a bar of 10% and 69% for predicting no change", "least_change_taken_as_resolved": "17%"}}, "failed": {"refractive index": "an error in a change of 76%, against a bar of 3.5% and 18% for predicting no change"}}, "atoms_in_the_cell": {"B": 65, "N": 35}, "density_g_per_cm3": 2.547, "youngs_modulus_gpa": 299.598, "mean_coordination": 3.92, "mean_bond_length_angstrom": 1.598, "formation_energy_ev_per_atom": -0.494, "pressure_gpa": 6.082, "bulk_modulus_gpa": 183.444, "shear_modulus_gpa": 122.006, "hse06_gap_between_levels_at_gamma_ev": 0.733, "failures": ["It gave no response to a field. The electrons didn't reach self-consistency."], "structure_from_the_learned_potential": {"cubic_cell_side_angstrom": 9.196, "positions_angstrom": {"B": [[0.457, 7.471, 1.872], [5.373, 4.713, 7.512], [8.003, 3.961, 7.352], [4.356, 5.714, 8.705], [6.39, 7.557, 0.995], [8.272, 5.488, 5.315], [0.269, 5.951, 9.003], [6.39, 5.225, 3.373], [6.88, 8.829, 8.807], [1.788, 4.365, 4.048], [7.695, 5.915, 1.931], [6.683, 5.793, 8.617], [2.895, 5.414, 5.786], [5.944, 7.284, 6.13], [5.386, 2.1, 4.592], [5.368, 5.443, 5.85], [8.141, 3.699, 5.603], [8.173, 2.132, 1.502], [7.755, 1.417, 3.949], [2.405, 9.102, 2.014], [4.174, 3.25, 0.652], [5.062, 6.039, 1.321], [1.878, 7.88, 9.069], [3.812, 2.968, 3.875], [0.584, 4.824, 6.318], [6.731, 1.233, 6.52], [0.58, 1.087, 6.692], [2.889, 0.276, 7.128], [4.836, 8.097, 2.705], [8.877, 2.226, 4.922], [0.148, 6.317, 4.114], [0.194, 6.645, 5.785], [8.22, 0.819, 7.197], [7.794, 7.073, 6.265], [6.746, 6.244, 5.03], [1.84, 0.512, 4.699], [5.312, 6.458, 7.517], [3.955, 4.045, 8.244], [1.331, 2.476, 0.928], [6.9, 7.187, 7.714], [3.833, 8.285, 4.977], [0.471, 0.806, 2.78], [7.139, 0.141, 2.34], [3.66, 2.336, 8.493], [0.314, 4.506, 8.109], [7.664, 6.454, 3.545], [8.808, 7.762, 3.257], [5.89, 2.475, 2.215], [1.275, 6.588, 7.032], [1.082, 5.377, 1.959], [5.421, 0.863, 7.499], [4.266, 8.851, 0.286], [4.249, 6.147, 3.77], [3.717, 2.474, 6.497], [2.711, 3.516, 1.796], [3.009, 1.948, 0.842], [3.407, 4.862, 0.547], [7.716, 8.561, 7.219], [6.813, 4.505, 4.853], [6.607, 3.366, 0.077], [3.608, 6.954, 7.76], [5.881, 9.127, 4.566], [8.696, 2.825, 8.382], [1.932, 2.324, 8.143], [8.037, 2.383, 6.763]], "N": [[4.993, 2.418, 3.263], [4.127, 5.451, 5.042], [7.161, 1.784, 2.477], [8.411, 0.069, 3.261], [1.806, 4.533, 5.481], [1.781, 0.409, 3.256], [0.876, 3.086, 8.799], [0.947, 7.047, 8.385], [6.615, 6.072, 0.903], [1.675, 0.992, 7.597], [3.2, 8.276, 8.375], [0.845, 1.384, 5.31], [2.791, 9.037, 5.597], [3.462, 0.562, 1.271], [2.683, 6.382, 6.819], [5.944, 8.839, 3.177], [4.201, 2.614, 5.239], [2.677, 3.499, 3.29], [5.164, 8.4, 5.586], [9.145, 6.131, 1.282], [6.715, 4.346, 8.134], [3.834, 7.562, 3.64], [5.527, 0.185, 8.718], [5.583, 3.146, 1.005], [1.623, 8.096, 1.279], [5.084, 5.544, 2.737], [4.912, 7.655, 1.262], [7.338, 8.611, 1.026], [6.515, 1.211, 4.967], [4.052, 1.342, 7.365], [7.801, 2.702, 0.301], [2.908, 3.268, 7.439], [0.334, 1.805, 1.757], [0.977, 5.304, 3.352], [2.162, 4.812, 1.224]]}}, "structure_relaxed_by_dft": {"cubic_cell_side_angstrom": 9.196, "positions_angstrom": {"B": [[0.49, 7.437, 1.861], [5.328, 4.703, 7.468], [7.965, 4.071, 7.328], [4.369, 5.696, 8.7], [6.412, 7.614, 0.861], [8.159, 5.262, 5.857], [0.317, 5.954, 8.966], [6.433, 5.303, 3.426], [6.873, 8.878, 8.809], [1.77, 4.307, 4.065], [7.765, 6.138, 1.877], [6.711, 5.843, 8.62], [2.916, 5.436, 5.755], [5.917, 7.24, 6.101], [5.425, 2.072, 4.609], [5.311, 5.499, 5.883], [8.041, 3.521, 5.592], [8.186, 2.167, 1.517], [7.746, 1.389, 3.935], [2.42, 9.084, 2.042], [4.161, 3.27, 0.636], [5.124, 6.071, 1.338], [1.875, 7.905, 9.063], [3.857, 2.982, 3.918], [0.707, 4.858, 6.372], [6.761, 1.101, 6.52], [0.588, 1.042, 6.661], [2.893, 0.267, 7.1], [4.831, 8.11, 2.634], [8.89, 2.195, 4.89], [0.139, 6.235, 4.123], [0.152, 6.517, 5.78], [8.28, 0.864, 7.277], [7.793, 6.981, 6.374], [6.814, 6.159, 5.077], [1.835, 0.508, 4.692], [5.28, 6.49, 7.517], [3.913, 4.052, 8.213], [1.317, 2.387, 0.892], [6.812, 7.286, 7.776], [3.808, 8.25, 4.925], [0.461, 0.756, 2.772], [7.128, 0.153, 2.313], [3.652, 2.279, 8.506], [0.359, 4.504, 8.065], [7.6, 6.519, 3.48], [8.689, 7.723, 3.174], [5.884, 2.467, 2.215], [1.298, 6.646, 7.002], [1.042, 5.303, 1.973], [5.436, 0.87, 7.504], [4.275, 8.877, 0.285], [4.243, 6.179, 3.72], [3.725, 2.458, 6.499], [2.785, 3.545, 1.85], [3.002, 1.933, 0.874], [3.366, 4.903, 0.499], [7.619, 8.66, 7.185], [6.923, 4.456, 4.789], [6.598, 3.46, 0.134], [3.607, 7.012, 7.719], [5.903, 9.088, 4.517], [8.668, 2.938, 8.428], [1.901, 2.306, 8.081], [7.912, 2.383, 6.876]], "N": [[5.023, 2.428, 3.291], [4.13, 5.503, 5.002], [7.17, 1.793, 2.476], [8.413, 0.033, 3.268], [1.852, 4.534, 5.48], [1.764, 0.387, 3.253], [0.879, 3.068, 8.797], [0.946, 7.079, 8.355], [6.662, 6.098, 0.894], [1.669, 0.956, 7.583], [3.197, 8.281, 8.382], [0.868, 1.399, 5.301], [2.794, 9.02, 5.577], [3.476, 0.562, 1.304], [2.702, 6.422, 6.791], [5.932, 8.846, 3.126], [4.262, 2.628, 5.268], [2.699, 3.488, 3.318], [5.165, 8.336, 5.494], [0.0, 6.108, 1.253], [6.675, 4.4, 8.152], [3.801, 7.577, 3.556], [5.51, 0.264, 8.758], [5.565, 3.147, 1.015], [1.631, 8.089, 1.283], [5.113, 5.573, 2.728], [4.938, 7.664, 1.21], [7.378, 8.653, 1.009], [6.544, 1.151, 4.952], [4.053, 1.324, 7.35], [7.84, 2.903, 0.399], [2.9, 3.242, 7.429], [0.333, 1.747, 1.722], [0.853, 5.165, 3.365], [2.182, 4.796, 1.287]]}}, "run_times": ["melt and quenches on learned NEPs in LAMMPS, and an anneal on PET-MAD-S 1.6, 6 runs (100 atoms): 3,308 to 3,522 s each on 4 vCPUs (Intel Xeon).", "r²SCAN+rVV10 relaxation in VASP, 5 runs (100 atoms): 243 to 571 s each on 16 vCPUs (AMD EPYC, Intel Xeon).", "r²SCAN response to a field in VASP, with no result: 2,645 s on 16 vCPUs (AMD EPYC).", "r²SCAN+rVV10 elastic constants in VASP, 5 runs (100 atoms): 588 to 1,321 s each on 16 vCPUs (AMD EPYC, Intel Xeon).", "HSE06 levels in VASP, 4 runs (100 atoms): 39 to 75 s each on 16 vCPUs (AMD EPYC, Intel Xeon).", "r²SCAN optical spectrum in VASP, 4 runs (100 atoms): 180 to 306 s each on 16 vCPUs (AMD EPYC, Intel Xeon).", "r²SCAN response to a field in VASP, 3 runs (100 atoms): 649 to 905 s each on 16 vCPUs (AMD EPYC).", "r²SCAN+rVV10 force constants in VASP, with no result, 2 runs: 338 to 401 s each on 16 vCPUs (AMD EPYC, Intel Xeon).", "r²SCAN+rVV10 force constants in VASP (100 atoms): 312 s on 16 vCPUs (Intel Xeon)."]}